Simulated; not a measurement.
{"formula": "Cr5Rh6Ga", "space_group": "Immm", "property": "magnetic ground state among collinear orders", "method": {"name": "r²SCAN", "program": "dft", "known_error": "On metals of V to Ni other than oxides and halides in our tests, it told rightly whether a magnet has a net moment or is an antiferromagnet in 82 of 96, made strong magnets' net moments 14% too large on average, and gave moments to 13 of 22 that have no magnetic order. Its competing phases and elements may have used any of our builds. Put on one zero, their energies agreed within 0.13 meV per atom in nine of ten, but about one magnetic run in fifty ended in another state."}, "notes": ["The moments are spins alone, and a site's is that within a sphere whose radius is about 0.4 of its atom's shortest bond.", "A label such as Cr1 counts that element's sites, in the structure's order.", "r²SCAN puts the magnetic metals Cr, Fe and Co too low in energy beside many of their compounds, so one that has been made can seem unstable, most of all where that element is among its competing phases.", "Plain r²SCAN's moments in the antiferromagnetic metals that we tested were about right where the measured ones are large, but 1 to 2 μB too high where those are about 2 μB or less. Plain r²SCAN also gives moments, small or large, to many metals that have no magnetic order.", "r²SCAN's large moments on Cr made several metals' volumes over 5% too large in our tests."], "caution": "Some of these results are doubtful; see the notes after them.", "values": {"magnetic_order": "antiferromagnetic", "kind_of_order_is_decided_in_this_method": true, "net_moment_μB_per_formula_unit": 0.0, "site_moments_μB": {"Cr1": [2.86, -2.86], "Cr2": [2.77, -2.77], "Cr3": [2.9, -2.9], "Ga": [0.03, -0.03]}, "list_of_orders": [{"order": "the ground state's order (spins opposed in all of the Cr1–Cr3 pairs at 2.71 Å, all of the Cr2–Cr3 pairs at 2.75 Å and none at 3.55 Å)", "energy_meV_per_magnetic_atom": -282}, {"order": "spins opposed in all of the Cr1–Cr3 pairs at 2.71 Å, all of the Cr2–Cr3 pairs at 2.75 Å and all at 3.55 Å", "energy_meV_per_magnetic_atom": -192}, {"order": "spins opposed in all of the Cr1–Cr3 pairs at 2.71 Å, none of the Cr2–Cr3 pairs at 2.75 Å and none at 3.55 Å", "energy_meV_per_magnetic_atom": -161}, {"order": "parallel spins", "energy_meV_per_magnetic_atom": 0}]}, "structure": {"cell": {"a": 3.92, "b": 7.09, "c": 11.748}, "sites": [["Cr", "2a", 0, 0, 0], ["Cr", "4i", 0, 0, 0.3224], ["Cr", "4j", 0.5, 0, 0.1588], ["Rh", "4h", 0, 0.2338, 0.5], ["Rh", "8l", 0, 0.2574, 0.1664], ["Ga", "2d", 0.5, 0, 0.5]], "relaxed_in": "r²SCAN", "starting_structure": "a calculated one from the Alexandria database"}, "ground_state": {"method": "r²SCAN", "program": "dft", "energy_above_hull_meV_per_atom": 21}, "notes_on_the_results": {"notes": ["By their coarse meshes of k-points, the list's energies can be several meV off.", "Spins are opposed in all of the Cr1–Cr3 pairs at 2.71 Å and in all of the Cr2–Cr3 pairs at 2.75 Å. The spins form alternating (100) layers, 2.0 Å apart.", "This is the lowest state found from 35 collinear starts. The list's distances and energies, per Cr, are from rougher runs with fewer k-points, on one structure close to the final one. With the two compared states relaxed and with the full k-points, this state lies 185 meV per Cr below parallel spins. The list leaves out further states, from −124 up."]}}